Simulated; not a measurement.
{"series": "Ions by the loss of X from TiF2X, in the gas", "what_changes": "the ligand X", "about": "These values are gathered from the members' own records, and the series may have further members that aren't given here. A pair of members is compared in the methods that have both. The methods disagree on it if two put it in opposite orders, each by more than any stated margin, and it's otherwise too close to tell if one is within that margin. Signs are counted likewise. A percentage is null where the mean size is within the margin. Agreement between methods doesn't show that they're right.", "quantities": [{"quantity": "the threshold at 0 K of dissociative attachment, with the electron on what is lost, in eV", "methods_and_checks": ["A threshold is the least energy that an electron has to bring for the parts at rest, with no barrier or resonance calculated, and a negative one means that the step gives out energy. Single points in PySCF, in a triple-zeta basis with diffuse functions (quadruple zeta for CCSD(T)), on ωB97X-D3(BJ) structures, with a shared spin–orbit shift and, unless the value is vertical, zero-point energy. A member may never have been made. Each ion has the lowest form that any start reached. Other isomers weren't searched for, and may lie lower. Thresholds of attachment aren't checked against measurements."], "members": [{"member": "e⁻ + TiCpF2 → TiF2 + Cp⁻ (X = Cp)", "ωB97M-V": 2.33, "PBE0-D3(BJ)": 2.36, "r²SCAN-D4": 2.42, "B2GP-PLYP-D3(BJ)": 2.37, "CCSD(T)": 2.57}, {"member": "e⁻ + TiHF2 → TiF2 + H⁻ (X = H)", "ωB97M-V": 2.03, "PBE0-D3(BJ)": 2.07, "r²SCAN-D4": 2.08, "B2GP-PLYP-D3(BJ)": 2.17, "CCSD(T)": 2.14}, {"member": "e⁻ + TiMeF2 → TiF2 + CH3⁻ (X = Me)", "ωB97M-V": 2.72, "PBE0-D3(BJ)": 2.79, "r²SCAN-D4": 2.82, "B2GP-PLYP-D3(BJ)": 2.76, "CCSD(T)": 2.82}, {"member": "e⁻ + TiF3 → TiF2 + F⁻ (X = F)", "ωB97M-V": 2.95, "PBE0-D3(BJ)": 2.99, "r²SCAN-D4": 3.17, "B2GP-PLYP-D3(BJ)": 2.96, "CCSD(T)": 3.13}, {"member": "e⁻ + TiF2Cl → TiF2 + Cl⁻ (X = Cl)", "ωB97M-V": 1.17, "PBE0-D3(BJ)": 1.23, "r²SCAN-D4": 1.35, "B2GP-PLYP-D3(BJ)": 1.25, "CCSD(T)": 1.36}, {"member": "e⁻ + TiF2(NH2) → TiF2 + NH2⁻ (X = NH2, amido)", "ωB97M-V": 3.4, "PBE0-D3(BJ)": 3.48, "r²SCAN-D4": 3.57, "B2GP-PLYP-D3(BJ)": 3.43, "CCSD(T)": 3.53}, {"member": "e⁻ + TiF2(NMe2) → TiF2 + NMe2⁻ (X = NMe2, dimethylamido)", "ωB97M-V": 3.12, "PBE0-D3(BJ)": 3.18, "r²SCAN-D4": 3.26, "B2GP-PLYP-D3(BJ)": 3.25, "CCSD(T)": 3.4}, {"member": "e⁻ + TiF2(OH) → TiF2 + OH⁻ (X = OH, hydroxo)", "ωB97M-V": 3.42, "PBE0-D3(BJ)": 3.47, "r²SCAN-D4": 3.58, "B2GP-PLYP-D3(BJ)": 3.44, "CCSD(T)": 3.58}], "agreement": {"margin": 0.05, "all methods": {"on_each_member's_sign": {"agree": 8, "disagree": 0}, "on_each_pair's_order": {"agree": 27, "disagree": 0, "too_close_to_tell": 1}}, "PBE0-D3(BJ) against ωB97M-V": {"on_each_member's_sign": {"agree": 8, "disagree": 0}, "on_each_pair's_order": {"agree": 27, "disagree": 0, "too_close_to_tell": 1}, "mean_difference": 0.0538, "mean_absolute_difference_as_percent_of_the_mean_size": 2.0, "mean_absolute_difference_in_changes_between_members_as_percent_of_their_mean_size": 2.3}, "r²SCAN-D4 against ωB97M-V": {"on_each_member's_sign": {"agree": 8, "disagree": 0}, "on_each_pair's_order": {"agree": 27, "disagree": 0, "too_close_to_tell": 1}, "mean_difference": 0.139, "mean_absolute_difference_as_percent_of_the_mean_size": 5.3, "mean_absolute_difference_in_changes_between_members_as_percent_of_their_mean_size": 7.4}, "B2GP-PLYP-D3(BJ) against ωB97M-V": {"on_each_member's_sign": {"agree": 8, "disagree": 0}, "on_each_pair's_order": {"agree": 27, "disagree": 0, "too_close_to_tell": 1}, "mean_difference": 0.0612, "mean_absolute_difference_as_percent_of_the_mean_size": 2.3, "mean_absolute_difference_in_changes_between_members_as_percent_of_their_mean_size": 6.4}, "CCSD(T) against ωB97M-V": {"on_each_member's_sign": {"agree": 8, "disagree": 0}, "on_each_pair's_order": {"agree": 27, "disagree": 0, "too_close_to_tell": 1}, "mean_difference": 0.174, "mean_absolute_difference_as_percent_of_the_mean_size": 6.6, "mean_absolute_difference_in_changes_between_members_as_percent_of_their_mean_size": 8.4}}}, {"quantity": "the threshold at 0 K of dissociative ionisation, in eV", "methods_and_checks": ["A threshold is the least energy that an electron has to bring for the parts at rest, with no barrier or resonance calculated, and a negative one means that the step gives out energy. Single points in PySCF, in a triple-zeta basis with diffuse functions (quadruple zeta for CCSD(T)), on ωB97X-D3(BJ) structures, with a shared spin–orbit shift and, unless the value is vertical, zero-point energy. A member may never have been made. Each ion has the lowest form that any start reached. Other isomers weren't searched for, and may lie lower. The check that follows covers only the members that are marked as within it. On 16 measured thresholds of dissociative ionisation (of halomethanes, three hydrides and three carbonyls), ωB97M-V is off by a mean of 0.25 eV (2.1%), which passes the limit of 3% that was set beforehand, as do its trends."], "members": [{"member": "e⁻ + TiCpF2 → TiF2⁺ + Cp + 2 e⁻ (X = Cp)", "ωB97M-V": 11.96, "PBE0-D3(BJ)": 11.98, "r²SCAN-D4": 11.98, "B2GP-PLYP-D3(BJ)": 12.1, "CCSD(T)": 12.26}, {"member": "e⁻ + TiHF2 → TiF2⁺ + H + 2 e⁻ (X = H)", "ωB97M-V": 10.64, "PBE0-D3(BJ)": 10.55, "r²SCAN-D4": 10.63, "B2GP-PLYP-D3(BJ)": 10.57, "CCSD(T)": 10.74}, {"member": "e⁻ + TiMeF2 → TiF2⁺ + CH3 + 2 e⁻ (X = Me)", "ωB97M-V": 10.62, "PBE0-D3(BJ)": 10.61, "r²SCAN-D4": 10.56, "B2GP-PLYP-D3(BJ)": 10.6, "CCSD(T)": 10.75}, {"member": "e⁻ + TiF3 → TiF2⁺ + F + 2 e⁻ (X = F)", "ωB97M-V": 14.13, "PBE0-D3(BJ)": 14.1, "r²SCAN-D4": 14.33, "B2GP-PLYP-D3(BJ)": 14.2, "CCSD(T)": 14.35}, {"member": "e⁻ + TiF2Cl → TiF2⁺ + Cl + 2 e⁻ (X = Cl)", "ωB97M-V": 12.6, "PBE0-D3(BJ)": 12.65, "r²SCAN-D4": 12.79, "B2GP-PLYP-D3(BJ)": 12.65, "CCSD(T)": 12.76}, {"member": "e⁻ + TiF2(NH2) → TiF2⁺ + NH2 + 2 e⁻ (X = NH2, amido)", "ωB97M-V": 11.91, "PBE0-D3(BJ)": 11.92, "r²SCAN-D4": 11.97, "B2GP-PLYP-D3(BJ)": 11.97, "CCSD(T)": 12.13}, {"member": "e⁻ + TiF2(NMe2) → TiF2⁺ + NMe2 + 2 e⁻ (X = NMe2, dimethylamido)", "note": "ωB97M-V is 0.36 eV from CCSD(T) for this value, so the main value is unsure.", "ωB97M-V": 11.43, "PBE0-D3(BJ)": 11.47, "r²SCAN-D4": 11.53, "B2GP-PLYP-D3(BJ)": 11.61, "CCSD(T)": 11.79}, {"member": "e⁻ + TiF2(OH) → TiF2⁺ + OH + 2 e⁻ (X = OH, hydroxo)", "ωB97M-V": 12.97, "PBE0-D3(BJ)": 12.94, "r²SCAN-D4": 13.06, "B2GP-PLYP-D3(BJ)": 13.07, "CCSD(T)": 13.23}], "agreement": {"margin": 0.05, "all methods": {"on_each_member's_sign": {"agree": 8, "disagree": 0}, "on_each_pair's_order": {"agree": 26, "disagree": 1, "too_close_to_tell": 1}}, "PBE0-D3(BJ) against ωB97M-V": {"on_each_member's_sign": {"agree": 8, "disagree": 0}, "on_each_pair's_order": {"agree": 26, "disagree": 0, "too_close_to_tell": 2}, "mean_difference": -0.005, "mean_absolute_difference_as_percent_of_the_mean_size": 0.3, "mean_absolute_difference_in_changes_between_members_as_percent_of_their_mean_size": 3.8}, "r²SCAN-D4 against ωB97M-V": {"on_each_member's_sign": {"agree": 8, "disagree": 0}, "on_each_pair's_order": {"agree": 26, "disagree": 0, "too_close_to_tell": 2}, "mean_difference": 0.0737, "mean_absolute_difference_as_percent_of_the_mean_size": 0.8, "mean_absolute_difference_in_changes_between_members_as_percent_of_their_mean_size": 7.8}, "B2GP-PLYP-D3(BJ) against ωB97M-V": {"on_each_member's_sign": {"agree": 8, "disagree": 0}, "on_each_pair's_order": {"agree": 26, "disagree": 0, "too_close_to_tell": 2}, "mean_difference": 0.0637, "mean_absolute_difference_as_percent_of_the_mean_size": 0.7, "mean_absolute_difference_in_changes_between_members_as_percent_of_their_mean_size": 6.8}, "CCSD(T) against ωB97M-V": {"on_each_member's_sign": {"agree": 8, "disagree": 0}, "on_each_pair's_order": {"agree": 26, "disagree": 0, "too_close_to_tell": 2}, "mean_difference": 0.219, "mean_absolute_difference_as_percent_of_the_mean_size": 1.8, "mean_absolute_difference_in_changes_between_members_as_percent_of_their_mean_size": 7.5}}}, {"quantity": "the threshold at 0 K of dissociative attachment, with the electron on what remains, in eV", "methods_and_checks": ["A threshold is the least energy that an electron has to bring for the parts at rest, with no barrier or resonance calculated, and a negative one means that the step gives out energy. Single points in PySCF, in a triple-zeta basis with diffuse functions (quadruple zeta for CCSD(T)), on ωB97X-D3(BJ) structures, with a shared spin–orbit shift and, unless the value is vertical, zero-point energy. A member may never have been made. Each ion has the lowest form that any start reached. Other isomers weren't searched for, and may lie lower. Thresholds of attachment aren't checked against measurements."], "members": [{"member": "e⁻ + TiCpF2 → TiF2⁻ + Cp (X = Cp)", "ωB97M-V": 3.04, "PBE0-D3(BJ)": 3.24, "r²SCAN-D4": 3.28, "B2GP-PLYP-D3(BJ)": 3.22, "CCSD(T)": 3.28}, {"member": "e⁻ + TiHF2 → TiF2⁻ + H (X = H)", "ωB97M-V": 1.72, "PBE0-D3(BJ)": 1.81, "r²SCAN-D4": 1.93, "B2GP-PLYP-D3(BJ)": 1.69, "CCSD(T)": 1.76}, {"member": "e⁻ + TiMeF2 → TiF2⁻ + CH3 (X = Me)", "ωB97M-V": 1.7, "PBE0-D3(BJ)": 1.87, "r²SCAN-D4": 1.86, "B2GP-PLYP-D3(BJ)": 1.72, "CCSD(T)": 1.78}, {"member": "e⁻ + TiF3 → TiF2⁻ + F (X = F)", "ωB97M-V": 5.22, "PBE0-D3(BJ)": 5.37, "r²SCAN-D4": 5.62, "B2GP-PLYP-D3(BJ)": 5.32, "CCSD(T)": 5.37}, {"member": "e⁻ + TiF2Cl → TiF2⁻ + Cl (X = Cl)", "ωB97M-V": 3.68, "PBE0-D3(BJ)": 3.91, "r²SCAN-D4": 4.09, "B2GP-PLYP-D3(BJ)": 3.78, "CCSD(T)": 3.78}, {"member": "e⁻ + TiF2(NH2) → TiF2⁻ + NH2 (X = NH2, amido)", "ωB97M-V": 3.0, "PBE0-D3(BJ)": 3.18, "r²SCAN-D4": 3.27, "B2GP-PLYP-D3(BJ)": 3.09, "CCSD(T)": 3.15}, {"member": "e⁻ + TiF2(NMe2) → TiF2⁻ + NMe2 (X = NMe2, dimethylamido)", "ωB97M-V": 2.52, "PBE0-D3(BJ)": 2.74, "r²SCAN-D4": 2.83, "B2GP-PLYP-D3(BJ)": 2.73, "CCSD(T)": 2.81}, {"member": "e⁻ + TiF2(OH) → TiF2⁻ + OH (X = OH, hydroxo)", "ωB97M-V": 4.06, "PBE0-D3(BJ)": 4.21, "r²SCAN-D4": 4.36, "B2GP-PLYP-D3(BJ)": 4.19, "CCSD(T)": 4.25}], "agreement": {"margin": 0.05, "all methods": {"on_each_member's_sign": {"agree": 8, "disagree": 0}, "on_each_pair's_order": {"agree": 26, "disagree": 1, "too_close_to_tell": 1}}, "PBE0-D3(BJ) against ωB97M-V": {"on_each_member's_sign": {"agree": 8, "disagree": 0}, "on_each_pair's_order": {"agree": 26, "disagree": 0, "too_close_to_tell": 2}, "mean_difference": 0.174, "mean_absolute_difference_as_percent_of_the_mean_size": 5.6, "mean_absolute_difference_in_changes_between_members_as_percent_of_their_mean_size": 3.7}, "r²SCAN-D4 against ωB97M-V": {"on_each_member's_sign": {"agree": 8, "disagree": 0}, "on_each_pair's_order": {"agree": 26, "disagree": 0, "too_close_to_tell": 2}, "mean_difference": 0.288, "mean_absolute_difference_as_percent_of_the_mean_size": 9.2, "mean_absolute_difference_in_changes_between_members_as_percent_of_their_mean_size": 7.4}, "B2GP-PLYP-D3(BJ) against ωB97M-V": {"on_each_member's_sign": {"agree": 8, "disagree": 0}, "on_each_pair's_order": {"agree": 26, "disagree": 0, "too_close_to_tell": 2}, "mean_difference": 0.1, "mean_absolute_difference_as_percent_of_the_mean_size": 3.4, "mean_absolute_difference_in_changes_between_members_as_percent_of_their_mean_size": 6.5}, "CCSD(T) against ωB97M-V": {"on_each_member's_sign": {"agree": 8, "disagree": 0}, "on_each_pair's_order": {"agree": 26, "disagree": 0, "too_close_to_tell": 2}, "mean_difference": 0.155, "mean_absolute_difference_as_percent_of_the_mean_size": 5.0, "mean_absolute_difference_in_changes_between_members_as_percent_of_their_mean_size": 7.1}}}]}